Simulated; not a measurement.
{"formula": "GaN", "space_group": "F-43m", "property": "the electronic and static permittivities, Born charges and optical vibrations at Γ", "method": {"name": "the dielectric response, starting from the crystal as relaxed in HSE06", "program": "our DFT code", "run_in": "HSE06", "as_run": ["Our DFT code calculated the response to a field and the vibrations at Γ by perturbation theory in HSE06, for the relaxed crystal."], "by_quantity": ["birefringence: HSE06, of the electrons alone, at long wavelengths; in size", "refractive index: HSE06, of the electrons alone, at long wavelengths"], "in_general": "Perturbation theory gives the electronic permittivity and, except in most magnets, the Born charges. Where it can't take the ground state's functional, another stands in. Harmonic vibrations give the ions' part. Against measurements, r²SCAN's electronic permittivity was typically 5% off (HSE06's 2%), at worst 31% high or 66% low, and the top frequency 3%. Across 120 crystals, r²SCAN's static permittivity was typically 4% off below 20, and 21% above. Our DFT code gives the electrons' response and force constants. A repeat uses VASP. Our own scripts take slopes where runs give only forces or Berry phases, impose symmetry and sum rules, find the modes, and apply Gonze and Lee's formulas."}, "notes": ["Our DFT code calculated the response to a field and the vibrations at Γ by perturbation theory in HSE06, for the relaxed crystal."], "values": {"electronic_permittivity": 5.18, "static_permittivity": 9.6, "refractive_index": 2.277, "birefringence": 0, "lowest_optical_vibration_at_Γ_in_cm⁻¹": 550, "highest_vibration_at_Γ_without_the_longitudinal_shift_in_cm⁻¹": 550, "highest_vibration_at_Γ_with_the_longitudinal_shift_in_cm⁻¹": 749}, "structure": {"cell": {"a": 4.498}, "sites": [["Ga", "4a", 0, 0, 0], ["N", "4c", 0.25, 0.25, 0.25]], "relaxed_in": "HSE06", "starting_structure": "a calculated one from the Open Quantum Materials Database"}, "notes_on_the_results": {"notes": ["Electronic permittivity ε∞, with the ions held: 5.18. Well below the gap and above the vibrations, the mean gives a refractive index of 2.277.", "Born charges in e, as means over directions: Ga +2.69, N −2.69.", "Static permittivity, with the ions free and the cell held: 9.60. The ions' part comes from the vibration at 550 cm⁻¹, whose kinetic energy is 83% N and 17% Ga.", "Optical vibrations at Γ, without the longitudinal shift, in cm⁻¹: 550* (×3). Those marked * are infrared-active. With the field that a long polar wave brings, the highest frequency in any direction is 749 cm⁻¹."]}, "run_times": {"this_calculation": ["Our DFT code, HSE06 DFPT Γ-point phonons with their ground state (2 atoms, 9×9×9 k-mesh): 39 s on 16 vCPUs (AMD EPYC).", "Our DFT code, HSE06 single point (2 atoms, 6×6×6 k-mesh): 5 s on 16 vCPUs (AMD EPYC).", "Our DFT code, HSE06 DFPT permittivity and Born charges with their ground state (2 atoms, 6×6×6 k-mesh, 6×6×6 k-mesh for the field's response in a reduced basis, 4×4×4 k-mesh for the exact exchange in that response): 28 s on 16 vCPUs (AMD EPYC).", "Together these used 19 vCPU-minutes."]}}